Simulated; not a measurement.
{"formula": "Ga2S3", "space_group": "Cc", "property": "Seebeck coefficient against doping and temperature", "of": {"carriers": "electrons"}, "method": {"name": "Boltzmann equation at a constant relaxation time, on HSE06's bands with spin–orbit coupling, as our own script fitted them to its levels and r²SCAN's", "program": "The DFT code and BoltzTraP2 26.3.1", "known_error": "In our only tests with gaps over 1 eV in r²SCAN, on three oxides and TiCoSb, whose gaps reach 2.2 eV, it fell short of all 14 measured coefficients, typically by a third."}, "notes": ["BoltzTraP2 interpolated the bands from 220 k-points that symmetry leaves distinct, and misses further points near the edges by about 1 meV.", "Each mass is that of one parabolic band with as many electrons and the same conductivity or Seebeck coefficient.", "The values without an axis are for grains of all orientations side by side. In so low a symmetry the axes are the conductivity's principal ones, which are found anew at each doping and temperature.", "While one sign of carrier conducts, the coefficient depends on how the relaxation time changes with energy, and not on its length. The second set of values has scattering in proportion to the density of states, which in doped crystals missed measurements by more, nearly always falling short, and sometimes had the wrong sign.", "Doping only moves the Fermi level in the static crystal's bands, which is crude at 10²¹ per cm³. Phonon drag and polarons are left out, and whether the crystal can be so doped or so heated isn't calculated.", "The remaining notes are on the crystal's structure and ground state.", "The gap in r²SCAN is typically 20 to 30% too narrow, by our tests."], "caution": "Some of these results are doubtful; see the notes after them.", "values": {"net_doping_per_cm3": [1e+18, 1e+19, 1e+20, 1e+21], "seebeck_coefficient_microvolt_per_K": {"300 K": [-331, -150, -43, null], "600 K": [-424, -232, -88, null], "900 K": [-490, -297, -142, null]}, "seebeck_coefficient_with_scattering_by_density_of_states_microvolt_per_K": {"300 K": [-279, -108, -17, null], "600 K": [-367, -178, -37, null], "900 K": [-420, -227, -62, null]}, "seebeck_coefficient_by_axis_microvolt_per_K": {"best conducting": {"300 K": [-332, -151, -46, null], "600 K": [-426, -236, -95, null], "900 K": [-497, -304, -152, null]}, "second": {"300 K": [-330, -150, -41, null], "600 K": [-422, -231, -85, null], "900 K": [-488, -295, -140, null]}, "third": {"300 K": [-330, -149, -39, null], "600 K": [-420, -228, -78, null], "900 K": [-481, -287, -128, null]}}, "conductivity_over_relaxation_time_1e18_per_ohm_m_s": {"300 K": [0.097, 0.95, 7.8, null], "600 K": [0.09, 0.88, 7.4, null], "900 K": [0.08, 0.79, 6.6, null]}, "conductivity_over_relaxation_time_by_axis_1e18_per_ohm_m_s": {"best conducting": {"300 K": [0.12, 1.2, 10, null], "600 K": [0.12, 1.2, 10, null], "900 K": [0.11, 1.1, 9.2, null]}, "second": {"300 K": [0.084, 0.81, 6.6, null], "600 K": [0.077, 0.75, 6.2, null], "900 K": [0.068, 0.67, 5.5, null]}, "third": {"300 K": [0.083, 0.81, 6.3, null], "600 K": [0.076, 0.74, 5.9, null], "900 K": [0.066, 0.64, 5.1, null]}}, "fermi_level_above_the_conduction_band_bottom_eV": {"300 K": [-0.03, 0.05, 0.24, null], "600 K": [-0.12, 0.01, 0.23, null], "900 K": [-0.24, -0.06, 0.19, null]}, "conductivity_mass_in_electron_masses": {"300 K": [0.29, 0.3, 0.36, null], "600 K": [0.31, 0.32, 0.38, null], "900 K": [0.35, 0.36, 0.43, null]}, "seebeck_mass_in_electron_masses": {"300 K": [0.28, 0.28, 0.31, null], "600 K": [0.29, 0.29, 0.33, null], "900 K": [0.32, 0.33, 0.41, null]}, "highest_power_factor_over_relaxation_time_1e10_W_per_m_K2_s": {"300 K": 5.0, "600 K": 19, "900 K": 35}, "doping_at_that_power_factor_per_cm3": {"300 K": 5e+20, "600 K": 7e+20, "900 K": 9e+20}, "seebeck_coefficient_at_that_power_factor_microvolt_per_K": {"300 K": -45, "600 K": -82, "900 K": -105}, "with_a_coefficient_of_at_least_100_microvolt_per_K": {"highest_power_factor_over_relaxation_time_1e10_W_per_m_K2_s": {"300 K": 2.1, "600 K": 5.9}, "doping_at_that_power_factor_per_cm3": {"300 K": 1e+19, "600 K": 4e+19}, "seebeck_coefficient_at_that_power_factor_microvolt_per_K": {"300 K": -135, "600 K": -130}}, "gap_of_these_bands_eV": 2.95}, "structure": {"cell": {"a": 11.254, "b": 6.458, "c": 7.059, "beta": 121.07}, "sites": [["Ga", "4a", 0, 0.0664, 0], ["Ga", "4a", 0.1591, 0.4023, 0.4903], ["S", "4a", 0.0303, 0.4128, 0.1076], ["S", "4a", 0.2021, 0.0893, 0.6343], ["S", "4a", 0.3631, 0.413, 0.117]], "relaxed_in": "r²SCAN", "starting_structure": "a measured one from the Crystallography Open Database"}, "ground_state": {"method": "r²SCAN", "program": "dft", "energy_above_hull_meV_per_atom": 0, "magnetic_order": "none"}, "notes_on_the_results": {"notes": ["The bands are r²SCAN's, corrected by a fit to HSE06's own levels at 55 k-points. Near the edges the fit misses a point that is left out of it by about 3 meV, on average.", "The bands have a gap of 2.95 eV, against a gap of 2.33 eV in r²SCAN with spin–orbit coupling.", "Within 0.3 eV of their bottom, the conduction bands have minima at Γ (one valley).", "A null Seebeck coefficient at one doping is where the Fermi level would lie over 0.5 eV beyond the gap, which wasn't calculated.", "The highest power factor is sought among the dopings of 10¹⁷ to 10²¹ per cm³ that give the coefficient the carriers' own sign, and leave the Fermi level within 0.5 eV of the gap. At 300, 600 and 900 K it is still rising at one of those limits. At 300 and 600 K its coefficient is under 100 μV/K in size, so the carriers' own conduction of heat would leave a poor thermoelectric."]}, "run_times": {"this_property": ["r²SCAN+SOC single point with band energies, 6 runs (10 atoms, 48 k-points): from 11 s (bands at 4 k-points) to 98 s (bands at 142 k-points) on 16 vCPUs, summing to 4.3 min.", "Gaussian-process model of a hybrid's correction to the bands, 3 runs: 1 to 3 s each on 4 vCPUs (AMD EPYC), summing to 6 s.", "HSE06+SOC single point with band energies, 2 runs (10 atoms, 16 k-points, light settings): 9.5 min (bands at 28 k-points) and 9.6 min (bands at 20 k-points) on 16 vCPUs.", "BoltzTraP2, band interpolation and Boltzmann transport (10 atoms, 16 bands, 220 irreducible k-points): 9 s on 4 vCPUs (AMD EPYC).", "BoltzTraP2, band interpolation and search for valleys (10 atoms, 16 bands, 220 irreducible k-points): 4 s on 4 vCPUs (AMD EPYC).", "Together these used 6.3 vCPU-hours."]}}